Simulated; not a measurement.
{"formula": "C8H6Cl3NO", "space_group": "Pc", "property": "orbital make-up of the electronic states", "method": {"name": "r²SCAN+rVV10, with Löwdin's projections of the states", "program": "our DFT code", "known_error": "In our tests on 61 crystals, our DFT code and VASP agreed within 0.05 eV on a centre and 1 point on a share nine times in ten, but another choice of orbitals often changes a share by 10 to 60% of itself, and typically moves a centre by 0.1 eV, or by 0.3 for an early metal's d and 0.7 for a metal's p."}, "notes": ["Our DFT code projects the states on free atoms' orbitals, made orthogonal by Löwdin's method, and our own script averages over energy, so counts and shares are approximate.", "A shell's centre is the mean energy of the middle 80% of its filled states, over all its element's atoms, and its marks are the means around their 10% and 90% points. Its count includes its share of the bonds, so a formally empty shell has one too.", "Energies are from the valence-band top, and states are counted down to −12 eV. A shell may have gaps between its marks, so its centre is a mean and needn't be a level. Weight in a distant band can pull a mark far out, and the centre too.", "The shares of the highest filled and the lowest empty state are means over any states that are degenerate with them. Those within 0.3 eV can differ, since a flatter band nearby can outweigh that state.", "The rest of the states lies in shells that aren't named, such as most elements' outer s, or in no orbital, as between the atoms.", "The remaining notes are on the crystal's structure and ground state.", "In a crystal of molecules, the gap in r²SCAN+rVV10 was typically 35 to 45% narrower than by G₀W₀ in our tests."], "caution": "Some of these results are doubtful; see the notes after them.", "values": {"filled_shells": {"C 2p": {"electrons_per_atom": 2.6, "centre_eV": -5.38, "lower_mark_eV": -9.4, "upper_mark_eV": -1.3}, "H 1s": {"electrons_per_atom": 0.6, "centre_eV": -5.96, "lower_mark_eV": -9.9, "upper_mark_eV": -3.9}, "O 2p": {"electrons_per_atom": 4.7, "centre_eV": -3.38, "lower_mark_eV": -7.1, "upper_mark_eV": -0.9}, "N 2p": {"electrons_per_atom": 3.8, "centre_eV": -6.03, "lower_mark_eV": -10.4, "upper_mark_eV": -1.0}, "Cl 3p": {"electrons_per_atom": 5.0, "centre_eV": -3.45, "lower_mark_eV": -6.8, "upper_mark_eV": -1.6}}, "shares_within_0.3_eV_of_the_valence_band_top_percent": {"C 2p": 54, "Cl 3p": 22, "N 2p": 15, "O 2p": 7, "the rest": 1}, "shares_within_0.3_eV_of_the_conduction_band_bottom_percent": {"C 2p": 81, "O 2p": 6, "Cl 3p": 4, "H 1s": 2, "the rest": 7}, "shares_of_the_highest_filled_state_percent": {"C 2p": 55, "Cl 3p": 20, "N 2p": 17, "O 2p": 7, "the rest": 1}, "shares_of_the_lowest_empty_state_percent": {"C 2p": 79, "O 2p": 7, "Cl 3p": 3, "H 1s": 2, "the rest": 8}}, "structure": {"cell": {"a": 3.723, "b": 12.54, "c": 9.565, "beta": 102.02}, "sites": [["C", "2a", 0, 0.0062, 0], ["C", "2a", -0.0392, 0.111, 0.0711], ["C", "2a", 0.1827, 0.3713, 0.5808], ["C", "2a", 0.1885, 0.2659, 0.6249], ["C", "2a", 0.7941, 0.321, 0.3567], ["C", "2a", 0.7975, 0.2161, 0.4027], ["C", "2a", 0.9852, 0.3993, 0.4463], ["C", "2a", 0.996, 0.1865, 0.5373], ["H", "2a", 0.0683, 0.1749, 0.0147], ["H", "2a", 0.0909, 0.1105, 0.1841], ["H", "2a", 0.3341, 0.4313, 0.6503], ["H", "2a", 0.6406, 0.1565, 0.3347], ["H", "2a", 0.6688, 0.1262, 0.0644], ["H", "2a", 1.0119, 0.0683, 0.6917], ["O", "2a", 0.0295, 0.0008, 0.3747], ["N", "2a", 0.995, 0.0811, 0.585], ["Cl", "2a", 0.4445, 0.2325, 0.7913], ["Cl", "2a", 0.5464, 0.3532, 0.1889], ["Cl", "2a", 0.9791, 0.4694, 0.8935]], "relaxed_in": "r²SCAN+rVV10", "starting_structure": "a measured one from the Crystallography Open Database"}, "ground_state": {"method": "r²SCAN+rVV10", "program": "our DFT code", "energy_above_hull_meV_per_atom": 240, "magnetic_order": "none"}, "notes_on_the_results": {"notes": ["What a shell has below the lowest energy that is counted, as in the 2s bands of N, O and F, is left out, so its count can be short. That limit may run through a band here, so the marks and centres of N 2p may depend on it.", "The remaining notes are on the crystal's structure and ground state.", "Its volume ends 7% smaller than in the measured structure from which it began. The calculation leaves out thermal and zero-point expansion."]}, "run_times": {"this_property": ["Our DFT code, r²SCAN+rVV10 single point with density of states (38 atoms, 63 k-points, 450-point k-mesh for the density of states): 95 s on 16 vCPUs (AMD EPYC)."]}}